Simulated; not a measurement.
{"formula": "FeSb(P2O7)2", "space_group": "Pna2_1", "property": "Bader charges", "method": {"name": "r²SCAN+U (U = 2.5 eV on Fe), with Bader's analysis of the density", "program": "our DFT code", "known_error": "In our tests on over 100 crystals, our DFT code's and VASP's mean charges of an element differed by 0.01 e in the median, and by about 0.3 e at most, in perchlorates, where our DFT code's match a calculation with all the electrons."}, "notes": ["Sites are numbered by element in the order of the structure's list, and are given only where an element's atoms differ by 0.05 e or more.", "A Bader charge is not an oxidation state: in a salt it's usually smaller, and in an alloy it also counts how the atoms share the space.", "Our own script averages the atoms' charges, and gives any maximum of the density on a bond between two like atoms of a non-metal or metalloid to those atoms.", "The values leave out spin–orbit coupling.", "The remaining notes are on the crystal's structure and ground state.", "In our tests on oxides, the gap in r²SCAN with a U missed measured ones by 0.5 eV on average, and was about as often too wide as too narrow.", "r²SCAN+U can choose the wrong magnetic order, or give one to a crystal that really has none."], "values": {"mean_charges_e": {"Fe": 2.13, "Sb": 3.29, "P": 3.91, "O": -1.5}, "charges_of_unlike_sites_e": {"O1": -1.45, "O2": -1.47, "O3": -1.61, "O4": -1.51, "O5": -1.61, "O6": -1.5, "O7": -1.48, "O8": -1.5, "O9": -1.5, "O10": -1.46, "O11": -1.47, "O12": -1.5, "O13": -1.5, "O14": -1.49}, "mean_basin_volumes_Å3": {"Fe": 7.6, "Sb": 8.4, "P": 2.8, "O": 15.7}}, "structure": {"cell": {"a": 7.88, "b": 15.943, "c": 7.901}, "sites": [["Fe", "4a", 0.0109, 0.1263, -0.0012], ["Sb", "4a", 0.0211, 0.3771, 0.4961], ["P", "4a", 0.0929, 0.8148, 0.1103], ["P", "4a", 0.1003, 0.5682, 0.3751], ["P", "4a", 0.1069, 0.3253, 0.1081], ["P", "4a", 0.1223, 0.0728, 0.3975], ["O", "4a", 0.0125, 0.3163, 0.2815], ["O", "4a", 0.0245, 0.4265, 0.7239], ["O", "4a", 0.01, 0.4056, 0.0318], ["O", "4a", 0.024, 0.9983, 0.4555], ["O", "4a", 0.0612, 0.1545, 0.5008], ["O", "4a", 0.068, 0.249, 0.0048], ["O", "4a", 0.069, 0.7195, 0.1199], ["O", "4a", 0.103, 0.8549, 0.2793], ["O", "4a", 0.1201, 0.0965, 0.2139], ["O", "4a", 0.1389, 0.4746, 0.4049], ["O", "4a", 0.1917, 0.5644, 0.9593], ["O", "4a", 0.2107, 0.8511, 0.6235], ["O", "4a", 0.2388, 0.1163, 0.8621], ["O", "4a", 0.2481, 0.3302, 0.5058]], "relaxed_in": "r²SCAN+U (U = 2.5 eV on Fe)", "starting_structure": "a calculated one from the Materials Project"}, "ground_state": {"method": "r²SCAN+U", "program": "our DFT code", "energy_above_hull_meV_per_atom": 6, "magnetic_order": "antiferromagnetic"}, "run_times": {"this_property": ["Our DFT code, r²SCAN+U single point with Bader charges (80 atoms, 48 k-points, spin-polarised): 6.5 min on 16 vCPUs (AMD EPYC)."]}}